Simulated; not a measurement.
{"formula": "FeRhSb4", "space_group": "P-1", "property": "electric field gradients and quadrupole couplings", "method": {"name": "r²SCAN", "program": "dft", "known_error": "In our tests on 74 crystals, none a known magnet or with a U, 83 quadrupole couplings lay typically 10% from the measured ones, but small ones can be far off, and in four salts with nearly degenerate d orbitals Fe's Mössbauer splittings were mostly 1.6 to 3 times too large."}, "notes": ["The gradients are for atoms at rest. Vzz is the tensor's principal value of largest size. A coupling is the size of eQVzz/h, for the isotope's tabulated quadrupole moment Q (Stone, IAEA, INDC(NDS)-0833, 2021). A site's number counts its element's sites in the structure's order.", "Spin–orbit coupling is left out, which can move the gradients at and beside Sb. In our tests it moved some heavy elements' by next to nothing, and Bi's in Bi₂Se₃ by over half.", "The gradients are those of the magnetic state, whose order, uneven filling of the orbitals or slight distortion can give a site a gradient or an asymmetry that the structure's symmetry forbids. Where it makes a site's atoms differ, the largest is given. An NQR line leaves out the hyperfine field of that order, which would split it.", "The remaining notes are on the crystal's structure and ground state.", "r²SCAN puts the magnetic metals Cr, Fe and Co too low in energy beside many of their compounds, so one that has been made can seem unstable, most of all where that element is among its competing phases.", "r²SCAN can give a metal moments that are too large, or that the real one lacks, and can choose the wrong order."], "caution": "Some of these results are doubtful; see the notes after them.", "structure": {"cell": {"a": 6.57, "b": 6.674, "c": 6.688, "alpha": 62.6, "beta": 89.82, "gamma": 89.92}, "sites": [["Fe", "2i", 0.0008, 0.2514, 0.2372], ["Rh", "2i", 0.5, 0.275, 0.7221], ["Sb", "2i", 0.1371, 0.1563, 0.6388], ["Sb", "2i", 0.1378, 0.6446, 0.1608], ["Sb", "2i", 0.3566, 0.6633, 0.6666], ["Sb", "2i", 0.3601, 0.145, 0.1409]], "relaxed_in": "r²SCAN", "starting_structure": "a calculated one, made by putting other elements into a structure from the Materials Project or the Crystallography Open Database and relaxing it with the learned potential PET-OMat"}, "values": {"sites": {"Fe": {"Vzz_1e21_V_per_m2": -5.6, "asymmetry": 0.09}, "Rh": {"Vzz_1e21_V_per_m2": -3.4, "asymmetry": 0.97}, "Sb1": {"Vzz_1e21_V_per_m2": -18.1, "asymmetry": 0.04, "Vzz_axis": "at 45° to its shortest bond (to Fe)", "isotope": "121Sb", "quadrupole_coupling_size_MHz": 238, "highest_NQR_line_MHz": 71.3}, "Sb2": {"Vzz_1e21_V_per_m2": -20.7, "asymmetry": 0.19, "Vzz_axis": "at 42° to its shortest bond (to Fe)", "isotope": "121Sb", "quadrupole_coupling_size_MHz": 271, "highest_NQR_line_MHz": 80.8}, "Sb3": {"Vzz_1e21_V_per_m2": -22.9, "asymmetry": 0.6, "Vzz_axis": "at 20° to its shortest bond (to Fe)", "isotope": "121Sb", "quadrupole_coupling_size_MHz": 301, "highest_NQR_line_MHz": 85.1}, "Sb4": {"Vzz_1e21_V_per_m2": -14.5, "asymmetry": 0.42, "Vzz_axis": "towards a neighbouring Fe", "isotope": "121Sb", "quadrupole_coupling_size_MHz": 190, "highest_NQR_line_MHz": 55.3}}}, "ground_state": {"method": "r²SCAN", "program": "dft", "energy_above_hull_meV_per_atom": 90, "magnetic_order": "antiferromagnetic"}, "notes_on_the_results": {"notes": ["By Löwdin's projections, Sb1's p orbital along the axis of Vzz holds 1.22 electrons, and the two across it 1.06 each on average; Sb2's p orbital along the axis of Vzz holds 1.24 electrons, and the two across it 1.06 each on average; Sb3's p orbital along the axis of Vzz holds 1.22 electrons, and the two across it 1.02 each on average. These counts move charge from anions to cations, so they compare only between sites with like neighbours, and to about 0.03 electron. In our tests such counts followed large changes of a gradient, but not always those of about 10%.", "At Fe and Rh, a coarser mesh of k-points may change the gradient by up to a quarter, or by 0.04 × 10²¹ V/m² where it is small.", "Where the asymmetry is near 1, Vzz's sign and axis say little.", "The remaining notes are on the crystal's structure and ground state.", "The crystal's relaxation began in space group P2/m with 6 atoms in the primitive cell, and didn't keep that symmetry."]}, "run_times": {"this_property": ["r²SCAN single point with electric field gradients (24 atoms, 432 k-points, spin-polarised): 5.1 min on 32 vCPUs (Intel Xeon).", "r²SCAN single point with electric field gradients (24 atoms, 224 k-points, spin-polarised): 8.2 min on 16 vCPUs (Intel Xeon).", "r²SCAN single point (24 atoms, 192 k-points, spin-polarised): 2.2 min on 16 vCPUs (AMD EPYC).", "Together these used 5.5 vCPU-hours."]}}